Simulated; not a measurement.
{"formula": "KAc(CN2)2", "space_group": "I422", "property": "effective masses", "method": {"name": "r²SCAN without spin–orbit coupling or phonons, as the bare bands' conductivity masses, averaged over each edge's carriers at 300 K", "program": "The DFT code and BoltzTraP2 26.3.1", "known_error": "In our tests against HSE06 with spin–orbit coupling, r²SCAN's mean masses were 8% off for the electrons of 12 semiconductors and 13% off for the holes of nine, which were mostly too light."}, "notes": ["A carrier's mass is the harmonic mean over directions.", "The distance to the next band is the least at one k-point, among the states within 0.1 eV of the edge.", "Coordinates of k are in the reciprocal axes of the conventional cell.", "The remaining notes are on the crystal's structure and ground state.", "The gap in r²SCAN is typically 20 to 30% too narrow, by our tests."], "values": {"electron_mass_mₑ": 0.67, "electron_masses_by_direction_mₑ": {"in the ab plane": 0.74, "along c": 0.57}, "electron_density_of_states_mass_mₑ": 1.4, "effective_density_of_conduction_states_at_300_K_per_cm3": 4e+19, "conduction_bottom_at": "zone-boundary point k = (0.5, 0.5, 0)", "distance_to_the_next_conduction_band_eV": 0.84, "hole_mass_mₑ": 1.6, "hole_masses_by_direction_mₑ": {"in the ab plane": 1.3, "along c": 2.9}, "hole_density_of_states_mass_mₑ": 4.7, "effective_density_of_valence_states_at_300_K_per_cm3": 2.5e+20, "valence_top_at": "zone-boundary point k = (0, 0, 1)", "distance_to_the_next_valence_band_eV": 0.1}, "structure": {"cell": {"a": 5.878, "c": 6.761}, "sites": [["K", "2a", 0, 0, 0], ["Ac", "2b", 0, 0, 0.5], ["C", "4d", 0, 0.5, 0.25], ["N", "8j", 0.148, 0.648, 0.25]], "relaxed_in": "r²SCAN", "starting_structure": "a calculated one from the Alexandria database"}, "ground_state": {"method": "r²SCAN", "program": "dft", "energy_above_hull_meV_per_atom": 9, "magnetic_order": "none"}, "run_times": {"this_property": ["r²SCAN single point with band energies, 3 runs (8 atoms, 72 k-points): from 12 s (bands at 50 k-points) to 29 s (bands at 252 k-points) on 4 vCPUs (Intel Xeon), summing to 70 s.", "r²SCAN single point with band energies, 2 runs (8 atoms, 72 k-points, bands at 320 k-points): 13 to 14 s each on 16 vCPUs (Intel Xeon).", "BoltzTraP2, band interpolation and Boltzmann transport (8 atoms, 5 bands, 512 irreducible k-points): 5 s on 4 vCPUs (AMD EPYC).", "Together these used 12 vCPU-minutes."]}}